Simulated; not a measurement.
{"material": "amorphous Hf₄₁Al₃₁Sr₂₈ oxide", "family": "amorphous high-κ oxides", "design": {"base": "Hf", "second": "Al", "second_percent": 31, "third": "Sr", "third_percent": 28, "fourth": null, "fourth_percent": 0, "nitrogen": 0}, "nominal_atomic_percent": {"Al": 12.09, "Hf": 15.98, "O": 61.01, "Sr": 10.92}, "method": "The learned potential PET-MAD-S 1.6 cooled 6 melts of about 100 atoms (starting temperature 4300 to 4500 K) at 95 to 99 K/ps, with its pressure corrected to DFT's, to 45% of their starting temperature, and then to 300 K in a few ps. r²SCAN+rVV10 then relaxed each glass's atoms and volume at 0 K. Springs kept the hot anions from pairing. So fast a quench leaves more disorder than a real glass has, and the composition may really crystallise or unmix. VASP then calculated the cells in r²SCAN+rVV10 at one k-point, without spin. A cell counts as relaxed if no force is over 0.15 eV/Å. A learned potential proposes how the ions follow a strain or a field, and directions in which it slides are pinned. That can leave one cell's modulus a fifth too high. The moduli are Voigt's averages, an upper bound. Neighbours are counted within 1.32 times the cation's usual distance to its three nearest anions, and their means are over the cations. The mean bond length averages each kind of bond's median. The formation energy is from the elements' crystals and molecules, whose runs had their own cutoff and k-meshes, with no correction. The electrons' responses are plain r²SCAN's. The spectrum is of independent electrons on a finer mesh, with the empty bands raised by HSE06's shift. Tauc's line is fitted where α is 30,000 to 200,000 per cm, and no gap is given where it ends well below the cells' lowest transitions. The index is at 633 nm, from ε∞ in a finite field, with that spectrum's dispersion.", "check_against_measurements": {"summary": "Against measurements on dense films and bulk glasses of oxides and oxynitrides, this method's mean error, and its root-mean-square error in a change, were: density 1% low and 5% (45 cases); Young's modulus 18% low and 21% (29 cases); index 1% high and 3% (34 cases); dielectric constant κ 3% low and 37% (76 cases); Tauc gap 13% low and 23% (31 cases, and 1 with no value). Over amorphous materials of all sorts, they were 1% high and 2% for 50 bond lengths, and 1% high and 13% for 53 coordination numbers. No formation energy or thermal conductivity was compared.", "properties": {"density": {"bar": "met", "least_change_taken_as_resolved": "12%"}, "Young's modulus": {"bar": "missed, with an error in a change of 21% (23% among films), against a bar of 11% and 64% for predicting no change", "least_change_taken_as_resolved": "26%"}, "refractive index": {"bar": "missed, with an error in a change of 4.1% among films, against a bar of 3.5% and 19% for predicting no change", "least_change_taken_as_resolved": "7%"}, "dielectric constant κ": {"bar": "missed, with an error in a change of 37% (45% among films), against a bar of 15% and 90% for predicting no change", "least_change_taken_as_resolved": "57%"}, "Tauc gap": {"bar": "missed, with an error in a change of 23%, against a bar of 9% and 39% for predicting no change", "least_change_taken_as_resolved": "26%"}, "mean bond length": {"bar": "missed, with an error in a change of 2.7% among films, against a bar of 2% and 22% for predicting no change", "least_change_taken_as_resolved": "4%"}, "mean coordination number": {"bar": "missed, with an error in a change of 13% (15% among films), against a bar of 10% and 69% for predicting no change", "least_change_taken_as_resolved": "17%"}}}, "density_g_per_cm3": {"mean": 6.161, "standard_error": 0.089, "cells": 6}, "youngs_modulus_gpa": {"mean": 105.573, "standard_error": 4.931, "cells": 6}, "refractive_index": {"mean": 1.861, "standard_error": 0.012, "cells": 4}, "static_dielectric_constant": {"mean": 13.96, "standard_error": 0.335, "cells": 4}, "tauc_gap_ev": {"mean": 5.507, "standard_error": 0.073, "cells": 4}, "mean_coordination": {"mean": 5.774, "standard_error": 0.07, "cells": 6}, "mean_bond_length_angstrom": {"mean": 2.187, "standard_error": 0.008, "cells": 6}, "formation_energy_ev_per_atom": {"mean": -3.476, "standard_error": 0.007, "cells": 6}, "reuss_lower_bound_on_youngs_modulus_gpa": 98.922, "neighbours": {"Al": {"O": {"number": 4.264, "median_distance_angstrom": 1.781}}, "Hf": {"O": {"number": 6.125, "median_distance_angstrom": 2.096}}, "O": {"Al": {"number": 0.839, "median_distance_angstrom": 1.781}, "Hf": {"number": 1.607, "median_distance_angstrom": 2.096}, "Sr": {"number": 1.246, "median_distance_angstrom": 2.578}}, "Sr": {"O": {"number": 6.909, "median_distance_angstrom": 2.578}}}, "spectrum": {"note": "Near and below the gap it includes the defect states that so fast a quench leaves.", "photon_energy_ev": [4.5, 5.0, 5.5, 6.0, 6.5, 7.0, 7.5, 8.0, 8.5], "epsilon_2": [0.0, 0.003, 0.034, 0.222, 0.712, 1.526, 2.544, 3.41, 3.686]}, "notes_on_the_results": {"remarks": ["HSE06's highest filled and lowest empty levels at Γ, which may be a defect's, lie 4.91, 5.07, 5.28, 5.05 eV apart in the cells. It puts the six levels on each side of the gap 1.09 eV further apart, on average, than r²SCAN does.", "Tauc's line is fitted to the cells' mean r²SCAN spectrum of independent electrons, raised by that much, where α is 30,000 to 200,000 cm⁻¹. α first reaches 10,000 cm⁻¹ at 5.70 eV and 100,000 cm⁻¹ at 6.50 eV.", "The cells' own indices are 1.837, 1.845, 1.891, 1.870, and those cells' mean density is 6.226 g/cm³."]}, "run_times": ["melt and quench on the learned potential PET-MAD-S 1.6 (with VASP's single points, to correct its pressure), 6 runs (100 atoms): 7,415 to 8,962 s each on 4 vCPUs (AMD EPYC).", "r²SCAN+rVV10 relaxation in VASP, 6 runs (100 atoms): 320 to 1,343 s each on 16 vCPUs (AMD EPYC).", "r²SCAN response to a field in VASP, 4 runs (100 atoms): 1,174 to 1,886 s each on 16 vCPUs (AMD EPYC, Intel Xeon).", "r²SCAN+rVV10 force constants in VASP, 4 runs (100 atoms): 588 to 1,326 s each on 16 vCPUs (AMD EPYC, Intel Xeon).", "r²SCAN+rVV10 elastic constants in VASP, 6 runs (100 atoms): 1,047 to 1,628 s each on 16 vCPUs (AMD EPYC, Intel Xeon).", "HSE06 levels in VASP, 4 runs (100 atoms): 258 to 465 s each on 16 vCPUs (AMD EPYC, Intel Xeon).", "r²SCAN optical spectrum in VASP, 4 runs (100 atoms): 560 to 910 s each on 16 vCPUs (AMD EPYC, Intel Xeon)."]}